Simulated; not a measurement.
{"formula": "TlHgCl3", "space_group": "Pnma", "property": "Bader charges", "method": {"name": "r²SCAN+rVV10, with Bader's analysis of the density", "program": "our DFT code", "known_error": "In our tests on over 100 crystals, our DFT code's and VASP's mean charges of an element differed by 0.01 e in the median, and by about 0.3 e at most, in perchlorates, where our DFT code's match a calculation with all the electrons."}, "notes": ["Sites are numbered by element in the order of the structure's list, and are given only where an element's atoms differ by 0.05 e or more.", "A Bader charge is not an oxidation state: in a salt it's usually smaller, and in an alloy it also counts how the atoms share the space.", "Our own script averages the atoms' charges, and gives any maximum of the density on a bond between two like atoms of a non-metal or metalloid to those atoms.", "The values leave out spin–orbit coupling.", "The remaining notes are on the crystal's structure and ground state.", "Without spin–orbit coupling, the gap in r²SCAN+rVV10 of a halide of Tl or Pb is typically about 10% too narrow."], "values": {"mean_charges_e": {"Tl": 0.77, "Hg": 0.92, "Cl": -0.57}, "charges_of_unlike_sites_e": {"Cl1": -0.55, "Cl2": -0.62, "Cl3": -0.53}, "mean_basin_volumes_Å3": {"Tl": 29.3, "Hg": 20.4, "Cl": 28.1}}, "structure": {"cell": {"a": 8.911, "b": 4.275, "c": 14.072}, "sites": [["Tl", "4c", 0.0601, 0.25, 0.1704], ["Hg", "4c", 0.3268, 0.25, 0.95], ["Cl", "4c", 0.2201, 0.25, 0.7909], ["Cl", "4c", 0.3441, 0.25, 0.5134], ["Cl", "4c", 0.4594, 0.25, 0.1044]], "relaxed_in": "r²SCAN+rVV10", "starting_structure": "a calculated one from the Materials Project"}, "ground_state": {"method": "r²SCAN+rVV10", "program": "our DFT code", "energy_above_hull_meV_per_atom": 0, "magnetic_order": "none"}, "run_times": {"this_property": ["Our DFT code, r²SCAN+rVV10 single point with Bader charges (20 atoms, 72 k-points): 15 s on 16 vCPUs (AMD EPYC)."]}}